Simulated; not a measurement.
{"formula": "Ta6V3Ni3C2", "space_group": "Imm2", "property": "electric field gradients and quadrupole couplings", "method": {"name": "r²SCAN", "program": "our DFT code", "known_error": "In our tests on 74 crystals, 83 quadrupole couplings of various elements lay typically 10% from the measured ones, and within 25% four times in five, though small ones can be far off."}, "notes": ["The gradients are for atoms at rest. Vzz is the tensor's principal value of largest size. A coupling is the size of eQVzz/h, for the isotope's tabulated quadrupole moment Q (Stone, IAEA, INDC(NDS)-0833, 2021). A site's number counts its element's sites in the structure's order.", "Spin–orbit coupling is left out, which can move the gradients at and beside Ta. In our tests it moved some heavy elements' by next to nothing, and Bi's in Bi₂Se₃ by over half."], "caution": "Some of these results are doubtful; see the notes after them.", "structure": {"cell": {"a": 8.099, "b": 8.121, "c": 11.488}, "sites": [["Ta", "2a", 0, 0, 0], ["Ta", "2a", 0, 0, 0.3791], ["Ta", "2b", 0, 0.5, 0.1313], ["Ta", "2b", 0, 0.5, 0.7494], ["Ta", "8e", 0.1896, 0.1899, 0.1855], ["Ta", "8e", 0.1907, 0.3101, 0.9348], ["V", "4c", 0.2411, 0, 0.8114], ["V", "4d", 0, 0.2512, 0.5666], ["V", "4d", 0, 0.3388, 0.3554], ["Ni", "4c", 0.1596, 0, 0.6059], ["Ni", "4c", 0.3447, 0, 0.0153], ["Ni", "4d", 0, 0.1548, 0.7622], ["C", "4c", 0.2493, 0, 0.3097], ["C", "4d", 0, 0.2493, 0.0605]], "relaxed_in": "r²SCAN", "starting_structure": "a calculated one from the Materials Project"}, "values": {"sites": {"Ta1": {"Vzz_1e21_V_per_m2": -26.9, "asymmetry": 0.14, "isotope": "181Ta", "quadrupole_coupling_size_MHz": 2063, "highest_NQR_line_MHz": 441}, "Ta2": {"Vzz_1e21_V_per_m2": -22.5, "asymmetry": 0.33, "isotope": "181Ta", "quadrupole_coupling_size_MHz": 1727, "highest_NQR_line_MHz": 366}, "Ta3": {"Vzz_1e21_V_per_m2": -25.2, "asymmetry": 0.08, "isotope": "181Ta", "quadrupole_coupling_size_MHz": 1928, "highest_NQR_line_MHz": 413}, "Ta4": {"Vzz_1e21_V_per_m2": -29.0, "asymmetry": 0.02, "isotope": "181Ta", "quadrupole_coupling_size_MHz": 2222, "highest_NQR_line_MHz": 476}, "Ta5": {"Vzz_1e21_V_per_m2": -24.2, "asymmetry": 0.23, "isotope": "181Ta", "quadrupole_coupling_size_MHz": 1854, "highest_NQR_line_MHz": 395}, "Ta6": {"Vzz_1e21_V_per_m2": -27.7, "asymmetry": 0.1, "isotope": "181Ta", "quadrupole_coupling_size_MHz": 2123, "highest_NQR_line_MHz": 455}, "V1": {"Vzz_1e21_V_per_m2": 1.09, "asymmetry": 0.15, "Vzz_axis": "at 36° to its shortest bond (to Ni)", "isotope": "51V", "quadrupole_coupling_size_MHz": 1.37, "highest_NQR_line_MHz": 0.294}, "V2": {"Vzz_1e21_V_per_m2": -0.75, "asymmetry": 0.71, "Vzz_axis": "at 50° to its shortest bond (to Ni)", "isotope": "51V", "quadrupole_coupling_size_MHz": 0.945, "highest_NQR_line_MHz": 0.192}, "V3": {"Vzz_1e21_V_per_m2": 1.86, "asymmetry": 0.41, "Vzz_axis": "along a", "isotope": "51V", "quadrupole_coupling_size_MHz": 2.34, "highest_NQR_line_MHz": 0.493}, "Ni1": {"Vzz_1e21_V_per_m2": -1.85, "asymmetry": 0.17, "isotope": "61Ni", "quadrupole_coupling_size_MHz": 7.26, "highest_NQR_line_MHz": 3.65}, "Ni2": {"Vzz_1e21_V_per_m2": -1.56, "asymmetry": 0.15, "isotope": "61Ni", "quadrupole_coupling_size_MHz": 6.09, "highest_NQR_line_MHz": 3.06}, "Ni3": {"Vzz_1e21_V_per_m2": -3.34, "asymmetry": 0.01, "isotope": "61Ni", "quadrupole_coupling_size_MHz": 13.1, "highest_NQR_line_MHz": 6.54}, "C1": {"Vzz_1e21_V_per_m2": -0.15, "asymmetry": 0.23}, "C2": {"Vzz_1e21_V_per_m2": -0.18, "asymmetry": 0.75}}}, "ground_state": {"method": "r²SCAN", "program": "our DFT code", "energy_above_hull_meV_per_atom": 0, "magnetic_order": "none"}, "notes_on_the_results": {"notes": ["By Löwdin's projections, V1's d orbitals hold 3.99 electrons, and dxy + dx²−y² − (dxz + dyz)/2 − dz² is −0.01, with z along the axis of Vzz; V2's d orbitals hold 3.99 electrons, and dxy + dx²−y² − (dxz + dyz)/2 − dz² is −0.07, with z along the axis of Vzz; V3's d orbitals hold 3.96 electrons, and dxy + dx²−y² − (dxz + dyz)/2 − dz² is +0.09, with z along the axis of Vzz. These counts move charge from anions to cations, so they compare only between sites with like neighbours, and to about 0.03 electron. A positive imbalance makes Vzz more positive, but uneven p orbitals, which aren't counted, often outweigh it.", "The gradient at Ni1, Ni2 and Ni3 is less sure than the known error says. In our repeats of gradients over 0.3 × 10²¹ V/m² that passed our other checks, our DFT code's and VASP's sizes differed by over a quarter at 17 of 48 sites of Ni and 12 of 44 of Ir, against 4% of all others.", "At Ta1, Ta2, Ta3, Ta4, Ta5, Ta6, Ni1, Ni2, Ni3, C1 and C2, a coarser mesh of k-points may change the gradient by up to a quarter, or by 0.04 × 10²¹ V/m² where it is small."]}, "run_times": {"this_property": ["Our DFT code, r²SCAN single point with electric field gradients, 2 runs (28 atoms): 24 s (5×5×5 k-mesh) and 95 s (300 k-points) on 16 vCPUs.", "Our DFT code, r²SCAN single point (28 atoms, 6×6×6 k-mesh): 49 s on 16 vCPUs (AMD EPYC).", "Together these used 45 vCPU-minutes."]}}